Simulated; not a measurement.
{"formula": "Ca2Ir2In3", "space_group": "C2/m", "property": "plasma frequency and Fermi velocity", "method": {"name": "r²SCAN", "program": "The DFT code and BoltzTraP2 26.3.1", "known_error": "In our tests on 28 metals, its plasma frequencies missed the measured ones by 13% in the median and were mostly too high, most of all in the magnets Fe and FeSn, at 1.7 and 2.6 times the measured."}, "notes": ["BoltzTraP2 interpolated the bands from 2806 irreducible k-points. The sums over the Fermi surface are at 300 K, without spin–orbit coupling. The plasma frequency is Drude's, unscreened. All electrons are taken to have one mean free path λ, which isn't calculated. Correlations that make electrons heavier are left out."], "structure": {"cell": {"a": 10.438, "b": 4.288, "c": 7.581, "beta": 113.21}, "sites": [["Ca", "4i", 0.3491, 0, 0.2122], ["Ir", "4i", 0.3699, 0, 0.7965], ["In", "2a", 0, 0, 0], ["In", "4i", 0.1367, 0, 0.4506]], "relaxed_in": "r²SCAN", "starting_structure": "a calculated one from the Open Quantum Materials Database"}, "values": {"plasma_frequency_eV": 3.6, "rms_fermi_velocity_1e5_m_per_s": 4.97, "resistivity_times_mean_free_path_1e-16_ohm_m2": 20.2, "lowest_plasma_frequency_eV": 2.61, "highest_plasma_frequency_eV": 4.42, "resistivity_times_mean_free_path_along_best_axis_1e-16_ohm_m2": 14.4, "resistivity_times_mean_free_path_along_worst_axis_1e-16_ohm_m2": 34.7}, "ground_state": {"method": "r²SCAN", "program": "dft", "energy_above_hull_meV_per_atom": 36, "magnetic_order": "none"}, "notes_on_the_results": {"notes": ["The plasma frequency is 4.42 eV along b, 3.55 normal to the ab plane and 2.61 along a, with a root mean square of 3.60. On their own k-mesh, these sums have 0.45 states per eV and atom at the Fermi level.", "The resistivity times λ is 14.4 × 10⁻¹⁶ Ω m² along b, 20.0 at 6° from the normal to the ab plane and 34.7 at 6° from a, with a harmonic mean of 20.2."]}, "run_times": {"this_property": ["r²SCAN single point with band energies, 8 runs (7 atoms, 288 k-points): from 11 s (bands at 396 k-points) to 25 s (bands at 1,403 k-points) on 16 vCPUs (AMD EPYC), summing to 2.3 min.", "BoltzTraP2, band interpolation and Boltzmann transport, 4 runs (7 atoms): from 4 s (3 bands, 134 irreducible k-points) to 44 s (4 bands, 2,806 irreducible k-points) on 4 vCPUs (AMD EPYC), summing to 59 s.", "Together these used 41 vCPU-minutes."]}}